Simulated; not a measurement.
{"step": "Si• + HF → Si–F + H", "site": "a dangling bond on Si, backed by two Si and one O", "place": "0.6 Å into the Si from interface 2, the lower (001) face of Si under Al₂O₃", "stack": "Al₂O₃ on Si(001)", "series": ["a molecule that passivates one dangling bond and frees an H atom (at H120, a dangling bond on Si, backed by two Si and one O) in a stack of Al₂O₃ on Si(001), by the molecule", "the step X• + HF → X–F + H (X is the site's own atom), at the dangling bonds in a stack of Al₂O₃ on Si(001)"], "model": "The clean cell has 255 atoms and is 10.9 × 10.9 Å in the plane. It repeats 17 Å of Si and 15 Å of amorphous Al₂O₃, with no vacuum. The cell is a periodic stack of 17 Å of Si(001), at its own r²SCAN lattice in the plane, and 15 Å of amorphous Al₂O₃, of about 3.2 g/cm³. The channel's two faces have 24 Si–O and 4 Si–H bonds, and 2 Si–Si between their own atoms. The film has just enough oxygen to close every shell. The learned potentials NEP89 and PET-MAD melted the film and cooled it over about 110 ps, with restraints that kept the faces' chosen bonds, the layers and a small dipole, and kept it from crystallising. It was chosen from several such quenches for a clean gap and a weak field in the channel, in r²SCAN. r²SCAN made and undid 12 defects in it, to let it settle, and relaxed its atoms and its period. A real interface has many local structures, and this is only one model. The disorder of so small a cell leaves a built-in field of about 0.7 V/nm in the film, in HSE06, which shifts its levels with depth.", "method": "Plane-wave PAW DFT in our DFT code, with waves that fade out about a cutoff of 510 eV and end at 561, the one k-point (¼, ¼, ¼) and 0.01 eV of Gaussian smearing. A model of springs sketched routes for this step, with its possible partners and the sides from which they meet. A learned potential followed those, and proposed 2 routes. The meta-GGA r²SCAN took a single point at each one's top, and relaxed the ends of each, with all atoms free in a fixed lattice. It ran a climbing-image nudged elastic band of five inner images on 2 of them, and the one with about the lowest top is given, with a preference for the named bonds and for low ends. The screened hybrid HSE06 then relaxed that route's ends and band again. The values in the double range-separated hybrid HISS and the long-range corrected hybrid LC-ωPBE are single points on HSE06's structures. The values in r²SCAN+rVV10 and the GGA RPBE are single points on r²SCAN's structures. The periodic images of each stage's fitted dipole are removed by this study's own model of layered dielectrics. Every functional's start, top and end were solved with a search for lower electronic states. This is one step at one site of one model, and another mechanism can be lower. The energies have no vibrations, tunnelling or temperature.", "known_errors": "Against 10 measured activation energies of H₂'s reaction with dangling bonds and of the H's loss, with zero-point terms, HSE06 was 0.35 eV off on average (16% of their size). That missed our marks, but beat predicting no change between like cases. The others' mean misses were: HISS 0.36 eV (17%), r²SCAN 0.39 eV (18%). At the Si and Ge of a channel, its barriers counted from H₂ in the gas were on average 0.33 eV too low (21%), and its energies to free an H atom 0.48 eV too high (18%). Some of the measured barriers count from H₂ dissolved in the oxide, which could move that first error by 0.1 eV (6%) either way. Those are all in Si, SiGe, SiC or SiO₂, and no other material's, passivant's or step's energy was checked. In 162 cases drawn at random, a wider search from another seed found a top over 0.1 eV lower in r²SCAN for 11, by up to 1.05 eV (65% of its barrier). In 124 cases, VASP's r²SCAN barrier on the same structures differed by 0.01 eV on average (0.9%). A site alone was relaxed once from the clean stack's structure, with no search for lower forms. ", "notes": ["In HSE06 and r²SCAN the H that is given off ends bonded to Si13, and not as a free atom.", "In HSE06 and r²SCAN the program warned that an end may lie above its minimum, which would make the barrier from it too low.", "In HSE06 the path passes a well of at least 0.51 eV, so it is more than one step, and only one of its tops was climbed.", "In HSE06 the path dips at least 0.47 eV under its start on that side of the top, so the barrier from that dip is higher.", "In r²SCAN the path passes a well of at least 0.21 eV, so it is more than one step, and only one of its tops was climbed.", "In r²SCAN the path dips at least 0.10 eV under its start on that side of the top, so the barrier from that dip is higher."], "conventions": "The reaction energy is the end's less the start's. Each is this route's own local minimum, with the reactants or the products side by side, and their lowest form can lie well under it. Atoms keep their numbers in the clean stack, but for added ones and the site's own H, which follow those, and z runs across the layers. Each near atom is given in one periodic image, so a bond may cross the cell's edge. An IAO charge is an atom's charge in our DFT code's intrinsic atomic orbitals.", "bonds_in_HSE06": {"broken": ["F256–H257"], "formed": ["Si2–F256", "Si13–H257"]}, "barrier_eV": {"HSE06": 1.12, "HISS": 1.26, "LC-ωPBE": 1.36, "r²SCAN": 1.07, "r²SCAN+rVV10": 1.06, "RPBE": 0.96}, "reverse_barrier_eV": {"HSE06": 1.82, "HISS": 2.0, "LC-ωPBE": 2.03, "r²SCAN": 1.87, "r²SCAN+rVV10": 1.83, "RPBE": 1.63}, "reaction_energy_eV": {"HSE06": -0.7, "HISS": -0.73, "LC-ωPBE": -0.66, "r²SCAN": -0.8, "r²SCAN+rVV10": -0.77, "RPBE": -0.67}, "eV over the neutral dangling bond alone and HF in the gas": {"start": {"HSE06": -0.07, "HISS": -0.09, "LC-ωPBE": -0.08, "r²SCAN": -0.25, "r²SCAN+rVV10": -0.41, "RPBE": 0.26}, "top": {"HSE06": 1.06, "HISS": 1.18, "LC-ωPBE": 1.28, "r²SCAN": 0.82, "r²SCAN+rVV10": 0.65, "RPBE": 1.22}, "end": {"HSE06": -0.76, "HISS": -0.82, "LC-ωPBE": -0.74, "r²SCAN": -1.05, "r²SCAN+rVV10": -1.18, "RPBE": -0.41}}, "eV over the neutral passivated site alone and a free H atom": {"start": {"HSE06": 0.04, "HISS": 0.15, "LC-ωPBE": 0.2, "r²SCAN": -0.05, "r²SCAN+rVV10": -0.13, "RPBE": 0.03}, "top": {"HSE06": 1.16, "HISS": 1.42, "LC-ωPBE": 1.56, "r²SCAN": 1.02, "r²SCAN+rVV10": 0.93, "RPBE": 1.0}, "end": {"HSE06": -0.66, "HISS": -0.58, "LC-ωPBE": -0.46, "r²SCAN": -0.84, "r²SCAN+rVV10": -0.9, "RPBE": -0.63}}, "reaction_energy_between_the_separated_parts_eV": {"HSE06": -0.11, "HISS": -0.24, "LC-ωPBE": -0.28, "r²SCAN": -0.2, "r²SCAN+rVV10": -0.28, "RPBE": 0.22}, "agreement_of_the_functionals": {"spread_of_the_barrier": "0.40 eV, or 36% of HSE06's barrier", "all_give_the_reaction_energy_one_sign": true}, "paths": {"HSE06": {"distance_along_it_angstrom": [0.0, 1.31, 2.6, 2.89, 4.02, 5.22, 6.63], "uncorrected_energy_eV": [0.0, 0.04, -0.28, -0.47, 0.36, 1.12, -0.7], "lengths_angstrom": {"Si2–F256": [2.89, 2.8, 2.78, 2.81, 2.65, 1.87, 1.62], "Si13–H257": [2.8, 3.08, 3.5, 3.56, 3.03, 2.91, 1.56], "F256–H257": [0.96, 0.95, 1.03, 1.1, 0.93, 1.11, 2.58]}}, "r²SCAN": {"distance_along_it_angstrom": [0.0, 0.69, 2.06, 3.4, 4.09, 4.87, 5.62], "uncorrected_energy_eV": [0.0, 0.11, -0.1, 0.57, 1.07, -0.22, -0.8], "lengths_angstrom": {"Si2–F256": [2.88, 2.77, 2.72, 2.64, 1.91, 1.62, 1.62], "Si13–H257": [2.81, 2.89, 3.39, 2.92, 2.86, 2.19, 1.56], "F256–H257": [0.96, 0.94, 0.98, 0.94, 1.1, 2.09, 2.57]}}}, "hydrogen's_vibrations_in_r²SCAN": {"moving_atoms_with_all_others_held": ["H257"], "harmonic_modes_per_cm": {"start": [730, 966, 3064], "top": ["846i", 340, 573], "end": [472, 550, 1705]}, "zero_point_energy_to_add_eV": {"barrier": {"H": -0.239, "D": -0.169}, "reverse_barrier": {"H": -0.112, "D": -0.08}, "reaction_energy": {"H": -0.126, "D": -0.089}}}, "rates": {"about": "Estimates as (kT/h) exp(−barrier/kT), with any zero-point term above, and with no entropy or tunnelling. They are for atoms that already lie as at that end, so the supply of a reactant isn't in them. A barrier under 0.15 eV has none, nor has a path with no top between its ends, or an end that is held or that lies over a dip. The isotope ratio is from the harmonic partition functions of the modes above. An error of 0.1 eV is a factor of 18 at 125 °C, and of 6 at 400 °C.", "forward at 125 °C": {"log10_per_second": {"r²SCAN": 2.4, "r²SCAN+rVV10": 2.5, "RPBE": 3.8}, "spread_in_decades": 1.4, "rate_over_that_with_D_for_every_moving_H": 6.4}, "forward at 400 °C": {"log10_per_second": {"r²SCAN": 6.9, "r²SCAN+rVV10": 7.0, "RPBE": 7.7}, "spread_in_decades": 0.8, "rate_over_that_with_D_for_every_moving_H": 2.9}, "reverse at 125 °C": {"log10_per_second": {"HSE06": -8.7, "HISS": -11.0, "LC-ωPBE": -11.4, "r²SCAN": -9.3, "r²SCAN+rVV10": -8.8, "RPBE": -6.3}, "spread_in_decades": 5.1, "rate_over_that_with_D_for_every_moving_H": 2.5}, "reverse at 400 °C": {"log10_per_second": {"HSE06": 0.4, "HISS": -1.0, "LC-ωPBE": -1.2, "r²SCAN": 0.0, "r²SCAN+rVV10": 0.3, "RPBE": 1.8}, "spread_in_decades": 3.0, "rate_over_that_with_D_for_every_moving_H": 1.8}}, "electrons_in_HSE06": {"gap of Si, eV": 1.13, "start": {"iao_charges": {"F256": -0.5, "H257": 0.44, "Si2": 0.54}, "hirshfeld_spins": {"Si2": 0.53}, "localised orbitals over the valence edge of Si": [{"eV": 0.14, "spin": "up", "filling": 1.0, "largest_shares": {"Si2": 0.39, "Si9": 0.08, "Si10": 0.07}}]}, "top": {"iao_charges": {"F256": -0.42, "H257": 0.25, "Si2": 0.91}, "hirshfeld_spins": {"H257": 0.19, "F256": 0.11, "Si2": 0.07, "Si5": 0.06}, "localised orbitals over the valence edge of Si": [{"eV": 0.93, "spin": "up", "filling": 1.0, "largest_shares": {"H257": 0.29, "F256": 0.09, "Si2": 0.04}}]}, "end": {"iao_charges": {"F256": -0.53, "H257": -0.06, "Si2": 1.09}, "hirshfeld_spins": {"Si5": 0.16, "Si22": 0.15, "H257": 0.14, "Si13": 0.12}, "localised orbitals over the valence edge of Si": [{"eV": 0.21, "spin": "up", "filling": 1.0, "largest_shares": {"Si22": 0.14, "H257": 0.13, "Si5": 0.12, "Si13": 0.1}}]}}, "ends_in_HSE06": {"start": [{"atom": "F256", "bonds_angstrom": {"H257": 0.957}}, {"atom": "H257", "bonds_angstrom": {"F256": 0.957}}, {"atom": "Si2", "bonds_angstrom": {"O116": 1.658, "Si10": 2.327, "Si9": 2.341}, "bond_angles_degrees": [109.3, 110.6, 111.6]}], "end": [{"atom": "F256", "bonds_angstrom": {"Si2": 1.618}}, {"atom": "H257", "bonds_angstrom": {"Si13": 1.558}}, {"atom": "Si2", "bonds_angstrom": {"F256": 1.618, "O116": 1.644, "Si10": 2.311, "Si9": 2.35}, "bond_angles_degrees": [103.3, 108.5, 109.2, 110.6, 110.9, 114.1]}]}, "near_atoms_in_HSE06_angstrom": {"start": {"H257": [1.54, 0.66, -0.86], "F256": [0.63, 0.45, -0.69], "Si2": [-1.93, 1.31, 0.34], "Si5": [1.63, -2.37, 0.13], "Si13": [2.48, -0.56, 1.49], "O123": [1.35, -2.25, -1.45], "Si10": [-0.3, 2.44, 1.55], "Si21": [1.11, 0.96, 2.77], "Si9": [-3.0, -0.32, 1.63], "Si12": [-0.08, -3.08, 1.63], "O124": [3.07, 0.97, -1.14], "O217": [0.09, -0.82, -3.5], "O147": [-2.7, 0.57, -2.4], "O116": [-3.07, 2.37, -0.24], "Al145": [-1.63, -0.61, -3.3], "O125": [1.15, 3.44, -1.26], "O179": [1.28, 1.62, -3.36], "Si6": [3.98, 0.7, 0.19], "Al133": [2.97, 1.48, -2.8], "Al229": [0.66, 3.23, -2.88], "Al253": [-2.44, 2.03, -3.5], "Si20": [-1.67, 3.77, 2.92], "Si3": [-4.23, 3.47, 0.2]}, "top, those over 0.1 Å from the start": {"H257": [0.0, 0.0, 0.0], "F256": [-0.78, 0.45, -0.64], "Si2": [-1.88, 1.35, 0.58], "Si10": [-0.22, 2.51, 1.65], "O116": [-2.9, 2.32, -0.24], "Si3": [-4.13, 3.42, 0.19]}, "end, those over 0.1 Å from the start": {"H257": [1.22, -0.17, 0.39], "F256": [-0.92, 0.68, -0.78], "Si2": [-1.8, 1.34, 0.41], "Si5": [1.68, -2.47, 0.1], "Si13": [2.39, -0.46, 1.38], "Si10": [-0.23, 2.49, 1.65], "Si21": [1.17, 1.02, 2.87], "O124": [3.16, 1.02, -1.16], "O147": [-2.79, 0.56, -2.47], "O116": [-2.9, 2.37, -0.24], "Si3": [-4.13, 3.43, 0.18]}}, "other_routes_in_r²SCAN": ["Its top lies 1.81 eV under the given one's, and in it F256–H257 doesn't change as named and Si2–F256 doesn't change as named."], "run_times": ["r²SCAN relaxation in our DFT code (255 atoms): 63 s on 16 vCPUs (AMD EPYC).", "r²SCAN single point with a search for lower states in our DFT code, 6 runs (254 to 256 atoms): 123 to 429 s each on 16 vCPUs (AMD EPYC, Intel Xeon).", "sketches of the reaction's routes from a model of springs: 3 s on 2 vCPUs (Intel Xeon).", "searches for saddles and their ends with a learned potential, and not DFT (256 atoms): 48 s on one shared H100.", "r²SCAN single point in our DFT code, 2 runs (256 atoms): 71 to 72 s each on 16 vCPUs (AMD EPYC).", "r²SCAN relaxation of a reaction's end in our DFT code, 8 runs (254 to 256 atoms): 108 to 637 s each on 16 vCPUs (AMD EPYC, AMD EPYC 9755, Intel Xeon, Intel Xeon 6975P-C).", "r²SCAN elastic band in our DFT code, 2 runs (256 atoms): 4,539 to 5,770 s each on 16 vCPUs (AMD EPYC 9755, Intel Xeon).", "HSE06 relaxation in our DFT code (255 atoms): 289 s on 16 vCPUs (AMD EPYC).", "HSE06 single point with a search for lower states in our DFT code, 4 runs (255 to 256 atoms): 433 to 2,125 s each on 32 vCPUs (AMD EPYC, Intel Xeon).", "HSE06 relaxation of a reaction's end in our DFT code, 3 runs (255 to 256 atoms): 254 to 944 s each on 16 vCPUs (AMD EPYC, Intel Xeon).", "HSE06 elastic band in our DFT code (256 atoms): 10,979 s on 32 vCPUs (Intel Xeon).", "HSE06 relaxation of a reaction's end in our DFT code (254 atoms): 20 s on one H100.", "HSE06 single point with a search for lower states in our DFT code, 2 runs (254 to 255 atoms): 32 to 33 s each on one H100.", "HISS single point with a search for lower states in our DFT code, 4 runs (255 to 256 atoms): 512 to 1,099 s each on 32 vCPUs (AMD EPYC).", "HISS single point with a search for lower states in our DFT code, 2 runs (254 to 255 atoms): 48 s each on one H100.", "RPBE single point with a search for lower states in our DFT code, 5 runs (255 to 256 atoms): 100 to 263 s each on 16 vCPUs (AMD EPYC, Intel Xeon).", "RPBE single point with a search for lower states in our DFT code (254 atoms): 12 s on one H100.", "r²SCAN+rVV10 single point with a search for lower states in our DFT code, 5 runs (255 to 256 atoms): 159 to 279 s each on 16 vCPUs (AMD EPYC, Intel Xeon).", "r²SCAN+rVV10 single point with a search for lower states in our DFT code (254 atoms): 13 s on one H100.", "LC-ωPBE single point with a search for lower states in our DFT code, 3 runs (256 atoms): 2,237 to 3,542 s each on 32 vCPUs (AMD EPYC, Intel Xeon).", "LC-ωPBE single point with a search for lower states in our DFT code (255 atoms): 66 s on one H200.", "LC-ωPBE single point with a search for lower states in our DFT code, 2 runs (254 to 255 atoms): 67 to 72 s each on one H100.", "r²SCAN displacements of hydrogen in our DFT code, 3 runs (256 atoms): 306 to 758 s each on 16 vCPUs (AMD EPYC, Intel Xeon)."]}